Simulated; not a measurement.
{"formula": "Rh3Au2Bi8", "space_group": "Cmmm", "property": "electric field gradients and quadrupole couplings", "method": {"name": "r²SCAN+rVV10", "program": "dft", "known_error": "These runs use's own PAW data, which differ from the ground state's."}, "notes": ["Spin–orbit coupling is left out, which can move the gradients at and beside Au and Bi. In our tests it moved some heavy elements' by next to nothing, and Bi's in Bi₂Se₃ by over half."], "caution": "Some of these results are doubtful; see the notes after them.", "values": {"sites": {"Rh1": {"Vzz_1e21_V_per_m2": 1.91, "asymmetry": 0.63}, "Rh2": {"Vzz_1e21_V_per_m2": -2.53, "asymmetry": 0.2}, "Au": {"Vzz_1e21_V_per_m2": 3.54, "asymmetry": 0.2, "isotope": "197Au", "quadrupole_coupling_size_MHz": 46.8, "highest_NQR_line_MHz": 23.6}, "Bi1": {"Vzz_1e21_V_per_m2": 11.5, "asymmetry": 0.59, "Vzz_axis": "along c", "isotope": "209Bi", "quadrupole_coupling_size_MHz": 118, "highest_NQR_line_MHz": 19.1}, "Bi2": {"Vzz_1e21_V_per_m2": 15.0, "asymmetry": 0.65, "Vzz_axis": "along c", "isotope": "209Bi", "quadrupole_coupling_size_MHz": 153, "highest_NQR_line_MHz": 24.7}, "Bi3": {"Vzz_1e21_V_per_m2": 17.5, "asymmetry": 0.5, "Vzz_axis": "at 45° to its shortest bond (to Rh)", "isotope": "209Bi", "quadrupole_coupling_size_MHz": 179, "highest_NQR_line_MHz": 29.2}}}, "structure": {"cell": {"a": 9.625, "b": 14.05, "c": 4.799}, "sites": [["Rh", "2a", 0, 0, 0], ["Rh", "4h", 0.2542, 0, 0.5], ["Au", "4i", 0, 0.2544, 0], ["Bi", "4j", 0, 0.1175, 0.5], ["Bi", "4j", 0, 0.3832, 0.5], ["Bi", "8p", 0.2472, 0.1162, 0]], "relaxed_in": "r²SCAN+rVV10", "starting_structure": "a calculated one from the Alexandria database"}, "ground_state": {"method": "r²SCAN+rVV10", "program": "dft", "energy_above_hull_meV_per_atom": 141, "magnetic_order": "none"}, "notes_on_the_results": {"notes": ["The gradients are for atoms at rest. Vzz is the tensor's principal value of largest size. A coupling is the size of eQVzz/h, for the isotope's tabulated quadrupole moment Q (Stone, IAEA, INDC(NDS)-0833, 2021, and for Bi arXiv:2503.19488). A site's number counts its element's sites in the structure's order.", "By Löwdin's projections in the DFT code, Bi1's p orbital along the axis of Vzz holds 1.01 electrons, and the two across it 1.05 each on average; Bi2's p orbital along the axis of Vzz holds 1.02 electrons, and the two across it 1.03 each on average; Bi3's p orbital along the axis of Vzz holds 1.01 electrons, and the two across it 1.04 each on average. These counts move charge from anions to cations, so they compare only between sites with like neighbours, and to about 0.03 electron. In our tests an imbalance of under 0.2 electron followed the gradient poorly.", "The gradient at Au is less sure than the known error says. Those of linear gold(I) were 11 to 38% too small, and those of square-planar gold(III) up to 1.9 mm/s off, most of all where the measured one is near zero.", "At Rh1, Rh2 and Au, a coarser mesh of k-points may change the gradient by up to a quarter, or by 0.04 × 10²¹ V/m² where it is small."]}, "run_times": {"this_property": ["r²SCAN+rVV10 single point with electric field gradients (13 atoms, 600 k-points): 3.4 min on 4 vCPUs (Intel Xeon).", "r²SCAN+rVV10 single point with electric field gradients on a coarser k-mesh as a check (13 atoms, 288 k-points): 2.4 min on 4 vCPUs (Intel Xeon).", "r²SCAN+rVV10 single point (13 atoms, 288 k-points): 33 s on 16 vCPUs (Intel Xeon).", "Together these used 32 vCPU-minutes."]}}